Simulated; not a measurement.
{"formula": "K2PtCl6", "space_group": "Fm-3m", "property": "Seebeck coefficient against doping and temperature", "of": {"carriers": "electrons"}, "method": {"name": "Boltzmann equation at a constant relaxation time, on r²SCAN's bands with spin–orbit coupling and without rVV10", "program": "The DFT code and BoltzTraP2 26.3.1", "known_error": "In our only tests with gaps over 1 eV in r²SCAN, on three oxides and TiCoSb, whose gaps reach 2.2 eV, it fell short of all 14 measured coefficients, typically by a third."}, "notes": ["BoltzTraP2 interpolated the bands from 39 k-points that symmetry leaves distinct, and misses further points near the edges by about 1 meV.", "Each mass is that of one parabolic band with as many electrons and the same conductivity or Seebeck coefficient.", "While one sign of carrier conducts, the coefficient depends on how the relaxation time changes with energy, and not on its length. The second set of values has scattering in proportion to the density of states, which in doped crystals missed measurements by more, nearly always falling short, and sometimes had the wrong sign.", "The highest power factor is sought among the dopings of 10¹⁷ to 10²¹ per cm³ that give the coefficient the carriers' own sign, and leave the Fermi level within 0.5 eV of the gap.", "Doping only moves the Fermi level in the static crystal's bands, which is crude at 10²¹ per cm³. Phonon drag and polarons are left out, and whether the crystal can be so doped or so heated isn't calculated.", "The remaining notes are on the crystal's structure and ground state.", "In our tests on compounds of Rh, Ir, Pd, Pt or Au with oxygen or a halogen, the gap in r²SCAN+rVV10 was typically 30 to 50% narrower than HSE06's, which may itself be too wide.", "With spin–orbit coupling a gap in r²SCAN+rVV10 is usually too narrow, so it needn't be nearer the real one than the gap without."], "caution": "Some of these results are doubtful; see the notes after them.", "structure": {"cell": {"a": 9.661}, "sites": [["K", "8c", 0.25, 0.25, 0.25], ["Pt", "4a", 0, 0, 0], ["Cl", "24e", 0.2407, 0, 0]], "relaxed_in": "r²SCAN+rVV10", "starting_structure": "a measured one from the Crystallography Open Database"}, "values": {"net_doping_per_cm3": [1e+18, 1e+19, 1e+20, 1e+21], "seebeck_coefficient_microvolt_per_K": {"300 K": [-535, -338, -156, -42], "600 K": [-626, -428, -236, -80], "900 K": [-678, -480, -284, -108]}, "seebeck_coefficient_with_scattering_by_density_of_states_microvolt_per_K": {"300 K": [-481, -286, -112, -8], "600 K": [-569, -372, -181, -33], "900 K": [-620, -422, -227, -61]}, "conductivity_over_relaxation_time_1e18_per_ohm_m_s": {"300 K": [0.04, 0.4, 3.9, 31], "600 K": [0.037, 0.36, 3.6, 28], "900 K": [0.032, 0.32, 3.1, 26]}, "undoped_seebeck_coefficient_microvolt_per_K": {"900 K": -766}, "undoped_seebeck_coefficient_with_scattering_by_density_of_states_microvolt_per_K": {"900 K": -1005}, "undoped_conductivity_over_relaxation_time_1e18_per_ohm_m_s": {"900 K": 0.00019}, "undoped_carriers_of_each_sign_per_cm3": {"900 K": 4900000000000000.0}, "fermi_level_above_the_conduction_band_bottom_eV": {"300 K": [-0.1, -0.03, 0.04, 0.23], "600 K": [-0.25, -0.13, 0.0, 0.21], "900 K": [-0.43, -0.25, -0.06, 0.19]}, "conductivity_mass_in_electron_masses": {"300 K": [0.7, 0.7, 0.72, 0.92], "600 K": [0.77, 0.77, 0.79, 1.0], "900 K": [0.88, 0.88, 0.9, 1.1]}, "seebeck_mass_in_electron_masses": {"300 K": [1.4, 1.4, 1.4, 1.4], "600 K": [1.4, 1.4, 1.4, 1.4], "900 K": [1.4, 1.4, 1.4, 1.3]}, "highest_power_factor_over_relaxation_time_1e10_W_per_m_K2_s": {"300 K": 9.6, "600 K": 24, "900 K": 35}, "doping_at_that_power_factor_per_cm3": {"300 K": 1e+20, "600 K": 3e+20, "900 K": 4e+20}, "seebeck_coefficient_at_that_power_factor_microvolt_per_K": {"300 K": -138, "600 K": -150, "900 K": -165}, "gap_of_these_bands_eV": 1.84}, "ground_state": {"method": "r²SCAN+rVV10", "program": "dft", "energy_above_hull_meV_per_atom": 0, "magnetic_order": "none"}, "notes_on_the_results": {"notes": ["The bands have a gap of 1.84 eV, against a gap of 1.97 eV without spin–orbit coupling.", "Within 0.3 eV of their bottom, the conduction bands have minima at X (3 valleys). Valleys with a barrier of under 15 meV between them count as one.", "The undoped values hang on the gap, and the coefficient above all on the assumption that electrons and holes have the same relaxation time. At 900 K they hold only for a perfect crystal, since a real one's defects can outnumber so few carriers. At 900 K the coefficient can be tens of μV/K off, since the sums count no state over 18 kT from the Fermi level. At 300 and 600 K the gap is too wide for the sums to give them.", "The remaining notes are on the crystal's structure and ground state.", "An estimate puts this formula's other structure higher. It rests on a stored DFT result in the DFT code's r²SCAN, shifted by a fit to the scale of the DFT code's r²SCAN+rVV10. Only the shift depends on a structure that a learned potential relaxed."]}, "run_times": {"this_property": ["r²SCAN single point, 2 runs (9 atoms): 4 s (4×4×4 k-mesh) and 6 s (6×6×6 k-mesh) on 4 vCPUs (AMD EPYC).", "r²SCAN single point with band energies, 2 runs (9 atoms, 4×4×4 k-mesh): 5 s (bands at 20 k-points) and 6 s (bands at 3 k-points) on 4 vCPUs (AMD EPYC).", "r²SCAN+SOC single point with band energies, 2 runs (9 atoms, 4×4×4 k-mesh): 7 s (bands at 16 k-points) and 13 s (bands at 44 k-points) on 16 vCPUs (AMD EPYC).", "r²SCAN+SOC single point with band energies (9 atoms, 4×4×4 k-mesh, bands at 3 k-points): 10 s on 4 vCPUs (AMD EPYC).", "BoltzTraP2, band interpolation and Boltzmann transport (9 atoms, 11 bands, 39 irreducible k-points): 6 s on 4 vCPUs (AMD EPYC).", "BoltzTraP2, band interpolation and search for valleys (9 atoms, 11 bands, 39 irreducible k-points): 2 s on 4 vCPUs (AMD EPYC).", "Together these used 7.9 vCPU-minutes."]}}